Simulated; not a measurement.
{"material": "amorphous C₅₃H₄₇ at 1.506 g/cm³", "family": "covalent amorphous films", "design": {"base": "C", "second": "H", "second_percent": 47, "third": null, "third_percent": 0, "fourth": null, "fourth_percent": 0, "packing": 65}, "nominal_atomic_percent": {"C": 53.0, "H": 47.0}, "method": "One cell of this glass, which learned potentials quenched from the melt and DFT then relaxed. One cell's values scatter about the glass's. Springs hindered gas molecules from forming while it was hot, and where there is Si they also hinder any O from bonding to C or H. The density is an input. So fast a quench leaves far more dangling bonds than a real film has, and the composition may really crystallise or unmix. VASP then calculated the cells in r²SCAN+rVV10 at one k-point, without spin. A cell counts as relaxed if no force is over 0.15 eV/Å. A learned potential proposes how the ions follow a strain or a field, and directions in which it slides are pinned. That can leave one cell's modulus a fifth too high. The moduli are Voigt's averages, an upper bound. Neighbours are counted within 0.4 Å of the sum of their covalent radii but not across four-membered rings, and their means are over the atoms other than hydrogen. The mean bond length averages each kind of bond's median, and leaves out bonds to hydrogen. The formation energy is from the elements' crystals and molecules, whose runs had their own cutoff and k-meshes, with no correction. The electrons' responses are plain r²SCAN's. The spectrum is of independent electrons on a finer mesh, with the empty bands raised by HSE06's shift. The index is at 633 nm, from ε∞ in a finite field, with that spectrum's dispersion. A defect's absorption can pull a cell's index below √ε∞.", "check_against_measurements": {"summary": "Against measurements on deposited films, at their measured densities, this method's mean error, and its root-mean-square error in a change, were: Young's modulus 15% high and 31% (9 cases, and 4 with no value); index 31% high and 76% (10 cases, and 7 with no value); dielectric constant κ 4% low and 23% (13 cases, and 1 with no value). Over amorphous materials of all sorts, they were 1% high and 2% for 50 bond lengths, and 1% high and 13% for 53 coordination numbers. The index did no better than predicting no change. No formation energy or thermal conductivity was compared.", "properties": {"Young's modulus": {"bar": "missed, with an error in a change of 31%, against a bar of 22% and 143% for predicting no change", "least_change_taken_as_resolved": "37%"}, "dielectric constant κ": {"bar": "missed, with an error in a change of 23%, against a bar of 15% and 40% for predicting no change", "least_change_taken_as_resolved": "27%"}, "mean bond length": {"bar": "missed, with an error in a change of 2.7% among films, against a bar of 2% and 22% for predicting no change", "least_change_taken_as_resolved": "4%"}, "mean coordination number": {"bar": "missed, with an error in a change of 13% (15% among films), against a bar of 10% and 69% for predicting no change", "least_change_taken_as_resolved": "17%"}}, "failed": {"refractive index": "an error in a change of 76%, against a bar of 3.5% and 18% for predicting no change"}}, "atoms_in_the_cell": {"C": 79, "H": 70}, "density_g_per_cm3": 1.506, "youngs_modulus_gpa": 47.115, "mean_coordination": 3.342, "mean_bond_length_angstrom": 1.473, "formation_energy_ev_per_atom": 0.077, "pressure_gpa": 2.268, "bulk_modulus_gpa": 35.971, "shear_modulus_gpa": 18.38, "hse06_gap_between_levels_at_gamma_ev": 0.15, "failures": ["It gave no response to a field. Its gap in r²SCAN is under 0.25 eV, which is too narrow for a finite field."], "structure_from_the_learned_potential": {"cubic_cell_side_angstrom": 10.397, "positions_angstrom": {"C": [[7.26, 3.325, 5.562], [2.938, 5.249, 8.617], [0.79, 2.305, 10.092], [6.246, 3.656, 6.48], [2.395, 1.633, 8.448], [9.95, 0.639, 2.411], [10.317, 0.623, 5.504], [9.353, 3.918, 4.244], [4.004, 8.447, 5.659], [6.442, 2.107, 0.867], [6.369, 4.857, 7.214], [5.451, 2.955, 0.53], [5.839, 7.816, 7.847], [3.246, 0.658, 9.184], [2.64, 4.093, 1.784], [8.679, 5.086, 6.307], [1.779, 8.866, 1.206], [2.996, 6.413, 9.294], [4.306, 8.83, 9.463], [2.269, 8.11, 2.348], [8.42, 4.077, 5.42], [0.722, 9.045, 9.334], [5.058, 2.895, 6.612], [5.216, 6.756, 8.373], [7.482, 4.14, 0.499], [3.943, 9.911, 3.368], [8.548, 4.97, 0.173], [8.415, 7.464, 0.903], [7.699, 2.788, 0.819], [9.706, 5.289, 3.75], [6.806, 0.315, 5.435], [9.866, 5.945, 6.093], [5.022, 9.304, 5.419], [3.907, 0.506, 2.256], [3.256, 7.916, 4.567], [6.008, 4.334, 0.316], [1.006, 8.367, 0.222], [5.396, 9.066, 8.373], [7.743, 5.398, 7.387], [2.946, 2.242, 3.895], [3.323, 2.799, 1.603], [1.452, 9.848, 7.015], [2.027, 6.741, 2.392], [6.526, 5.866, 3.226], [9.154, 0.762, 1.122], [5.645, 4.657, 3.449], [5.704, 7.102, 3.095], [2.744, 2.634, 7.624], [3.1, 8.638, 3.391], [4.25, 7.204, 9.44], [5.944, 10.06, 6.251], [5.358, 9.533, 3.957], [6.09, 8.264, 3.612], [2.708, 6.536, 4.75], [8.895, 1.738, 8.151], [8.949, 2.195, 0.762], [4.711, 9.248, 0.512], [2.504, 4.533, 3.202], [0.142, 0.259, 6.962], [6.385, 0.278, 4.002], [4.051, 4.658, 7.915], [0.956, 1.76, 8.875], [2.588, 3.54, 4.182], [4.013, 3.337, 7.377], [9.886, 6.285, 4.615], [1.918, 9.121, 8.31], [2.388, 5.9, 3.441], [5.247, 5.409, 7.832], [4.016, 2.566, 0.301], [5.725, 10.184, 7.688], [9.794, 4.338, 0.01], [4.221, 0.196, 0.948], [8.37, 6.42, 10.191], [3.386, 1.838, 2.588], [10.358, 1.576, 7.778], [3.913, 1.133, 10.334], [10.004, 7.719, 4.267], [3.129, 9.68, 8.975], [9.978, 2.964, 0.215]], "H": [[8.196, 0.257, 1.238], [7.139, 5.693, 2.342], [5.804, 9.212, 0.59], [2.009, 4.691, 8.66], [1.896, 3.223, 7.284], [7.495, 7.49, 1.476], [1.638, 4.054, 1.324], [10.259, 3.367, 4.53], [3.156, 4.858, 1.193], [0.214, 4.914, 9.985], [8.885, 3.332, 3.453], [9.938, 7.893, 3.199], [2.368, 3.797, 5.209], [8.563, 8.452, 0.465], [6.511, 7.778, 7.003], [3.798, 8.063, 6.645], [5.905, 1.228, 3.724], [7.204, 0.135, 3.296], [9.728, 5.454, 2.681], [3.538, 0.07, 4.213], [0.789, 1.15, 5.106], [2.273, 0.055, 6.63], [0.189, 2.381, 7.064], [0.396, 5.418, 6.37], [2.939, 1.554, 4.727], [3.591, 3.213, 9.935], [6.338, 1.05, 1.021], [3.446, 5.944, 5.301], [10.134, 9.994, 2.663], [1.547, 6.288, 1.539], [0.546, 8.156, 4.611], [9.825, 6.845, 6.711], [1.827, 6.555, 5.401], [7.084, 8.275, 4.058], [4.663, 6.92, 0.023], [5.205, 4.662, 4.442], [7.768, 6.459, 7.614], [5.802, 4.662, 9.695], [5.559, 5.094, 0.961], [8.273, 1.644, 7.268], [2.132, 6.728, 9.852], [8.686, 2.716, 8.573], [0.592, 7.373, 0.323], [9.683, 0.248, 0.324], [9.236, 7.285, 1.59], [9.405, 1.102, 3.228], [4.821, 4.66, 2.746], [7.647, 0.874, 5.792], [8.129, 4.929, 8.311], [9.47, 1.295, 5.387], [7.062, 2.545, 4.85], [2.144, 8.09, 8.031], [6.185, 3.725, 3.309], [1.67, 2.333, 0.321], [9.727, 9.989, 7.272], [5.566, 0.782, 8.083], [4.979, 1.952, 6.093], [7.234, 5.991, 4.045], [10.148, 10.148, 4.886], [7.412, 6.544, 9.684], [8.569, 0.981, 8.864], [1.317, 9.063, 6.268], [4.733, 6.982, 2.628], [10.282, 8.558, 8.828], [4.345, 8.493, 1.2], [9.203, 8.281, 4.761], [0.44, 10.081, 9.509], [2.083, 9.899, 1.124], [9.138, 6.667, 9.453], [0.518, 1.142, 2.333]]}}, "structure_relaxed_by_dft": {"cubic_cell_side_angstrom": 10.397, "positions_angstrom": {"C": [[7.272, 3.269, 5.59], [2.912, 5.262, 8.59], [0.802, 2.298, 10.105], [6.244, 3.615, 6.499], [2.384, 1.636, 8.443], [9.948, 0.642, 2.434], [10.315, 0.647, 5.501], [9.335, 3.934, 4.218], [3.983, 8.507, 5.676], [6.451, 2.11, 0.847], [6.362, 4.836, 7.217], [5.463, 2.961, 0.501], [5.826, 7.816, 7.817], [3.237, 0.649, 9.172], [2.679, 4.126, 1.782], [8.676, 5.069, 6.297], [1.757, 8.879, 1.212], [2.966, 6.426, 9.273], [4.297, 8.819, 9.44], [2.277, 8.118, 2.34], [8.429, 4.05, 5.422], [0.691, 9.042, 9.335], [5.048, 2.871, 6.618], [5.201, 6.757, 8.35], [7.503, 4.147, 0.509], [3.981, 9.916, 3.367], [8.573, 4.976, 0.179], [8.429, 7.465, 0.924], [7.715, 2.794, 0.83], [9.695, 5.315, 3.739], [6.867, 0.276, 5.406], [9.861, 5.94, 6.085], [5.03, 9.328, 5.417], [3.93, 0.512, 2.247], [3.226, 7.96, 4.587], [6.026, 4.343, 0.31], [0.981, 8.369, 0.231], [5.388, 9.065, 8.353], [7.746, 5.36, 7.401], [2.955, 2.258, 3.898], [3.332, 2.802, 1.597], [1.407, 9.83, 7.01], [2.074, 6.755, 2.377], [6.526, 5.849, 3.252], [9.165, 0.754, 1.134], [5.644, 4.634, 3.476], [5.71, 7.09, 3.09], [2.728, 2.64, 7.614], [3.108, 8.662, 3.409], [4.234, 7.205, 9.417], [5.991, 10.047, 6.235], [5.375, 9.536, 3.939], [6.093, 8.251, 3.62], [2.669, 6.568, 4.781], [8.864, 1.727, 8.175], [8.965, 2.192, 0.779], [4.702, 9.235, 0.502], [2.543, 4.564, 3.208], [0.111, 0.269, 6.961], [6.422, 0.272, 3.977], [4.025, 4.672, 7.879], [0.947, 1.773, 8.877], [2.633, 3.553, 4.195], [3.984, 3.349, 7.357], [9.887, 6.303, 4.614], [1.883, 9.104, 8.304], [2.411, 5.913, 3.458], [5.236, 5.408, 7.805], [4.023, 2.568, 0.279], [5.747, 10.186, 7.672], [9.815, 4.336, 0.018], [4.24, 0.193, 0.937], [8.394, 6.427, 10.202], [3.386, 1.842, 2.571], [10.332, 1.591, 7.787], [3.932, 1.126, 10.303], [9.986, 7.749, 4.285], [3.113, 9.666, 8.944], [9.995, 2.959, 0.239]], "H": [[8.201, 0.248, 1.243], [7.157, 5.665, 2.376], [5.802, 9.199, 0.553], [1.986, 4.697, 8.642], [1.873, 3.235, 7.291], [7.512, 7.477, 1.512], [1.686, 4.099, 1.289], [10.252, 3.376, 4.474], [3.23, 4.878, 1.204], [0.242, 4.907, 9.99], [8.848, 3.369, 3.417], [9.881, 7.938, 3.219], [2.441, 3.821, 5.23], [8.555, 8.461, 0.487], [6.52, 7.777, 6.987], [3.737, 8.175, 6.674], [5.953, 1.236, 3.711], [7.234, 0.117, 3.258], [9.713, 5.49, 2.669], [3.586, 0.082, 4.219], [0.816, 1.143, 5.116], [2.237, 0.016, 6.603], [0.14, 2.404, 7.07], [0.389, 5.399, 6.357], [2.954, 1.556, 4.725], [3.58, 3.207, 9.913], [6.349, 1.048, 0.991], [3.403, 5.99, 5.357], [10.119, 9.996, 2.703], [1.61, 6.283, 1.52], [0.535, 8.191, 4.609], [9.824, 6.834, 6.718], [1.774, 6.609, 5.421], [7.065, 8.24, 4.123], [4.633, 6.903, 0.008], [5.163, 4.659, 4.453], [7.781, 6.416, 7.649], [5.842, 4.668, 9.681], [5.564, 5.1, 0.951], [8.243, 1.599, 7.29], [2.11, 6.734, 9.854], [8.624, 2.707, 8.586], [0.586, 7.363, 0.338], [9.7, 0.232, 0.343], [9.263, 7.296, 1.602], [9.398, 1.13, 3.238], [4.854, 4.591, 2.733], [7.755, 0.777, 5.747], [8.147, 4.848, 8.301], [9.494, 1.356, 5.379], [7.073, 2.486, 4.878], [2.096, 8.064, 8.027], [6.211, 3.706, 3.388], [1.688, 2.31, 0.334], [9.677, 10.009, 7.258], [5.572, 0.791, 8.052], [4.965, 1.918, 6.111], [7.218, 5.983, 4.087], [10.117, 10.179, 4.876], [7.437, 6.542, 9.686], [8.564, 0.96, 8.895], [1.241, 9.04, 6.269], [4.76, 6.975, 2.571], [10.243, 8.555, 8.834], [4.349, 8.477, 1.202], [9.187, 8.294, 4.811], [0.412, 10.083, 9.504], [2.054, 9.917, 1.127], [9.17, 6.676, 9.466], [0.526, 1.136, 2.355]]}}, "run_times": ["melt and quenches on learned NEPs in LAMMPS, and an anneal on PET-MAD-S 1.6, 6 runs (149 atoms): 5,013 to 8,362 s each on 4 vCPUs (AMD EPYC, Intel Xeon).", "r²SCAN+rVV10 relaxation in VASP, 3 runs (149 atoms): 432 to 6,500 s each on 16 vCPUs (AMD EPYC, Intel Xeon).", "a step, with no result, 2 runs: 416 to 746 s each on 16 vCPUs (AMD EPYC).", "r²SCAN+rVV10 elastic constants in VASP, 3 runs (149 atoms): 677 to 5,447 s each on 16 vCPUs (AMD EPYC, Intel Xeon).", "HSE06 levels in VASP, 2 runs (149 atoms): 464 to 557 s each on 16 vCPUs (AMD EPYC).", "r²SCAN optical spectrum in VASP, 2 runs (149 atoms): 555 to 1,756 s each on 16 vCPUs (AMD EPYC)."]}